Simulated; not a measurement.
{"material": "P6/mmm YSi₂(10-10) on Cmcm TaB(010)", "family": "joints between two conductors", "design": {"substrate": "TaB", "film": "YSi2 P6/mmm", "fit": 1}, "method": "One abrupt interface between two stoichiometric slabs in vacuum, at 0 K, with the film strained to the substrate. Indices are on the axes of each space group's standard setting. Each crystal was relaxed beforehand in r²SCAN+rVV10 in VASP. The learned potential PET-MAD ranked its faces and endings, and with D3 chose the arrangement, and but for magnetic metals and some other magnets set the film's thinning and inner displacements and each slab's far face, which DFT holds as they are. r²SCAN+rVV10 in our DFT code (PAW, 480 eV, dipole correction) relaxed up to 6 Å on each side of the interface, and the same atoms of each slab alone, for up to three pairs of endings. The values are those of the pair with the highest work of separation less the cost of its two cuts, which is the potential's less what the bare slabs gain in DFT.", "check_against_measurements": {"summary": "The works were compared with published values for 30 pairs. The 6 pairs of solid elements, whose values rest on estimated surface energies, were 0.27 J/m² off (root mean square), but the 24 of a metal on a carbide, nitride or boride, mostly measured as liquid drops and then raised by 28% (the median by which the solid metals' calculated surface energies exceed their liquids' measured surface tensions), were 1.3 J/m² too high on average, and their differences hardly beat predicting none (1.15 against 1.26 J/m²). The work functions of 41 faces, nearly all of elements, were 0.31 eV off, and 0.11 eV too low on average. Works between other compounds, and the distance, are unchecked. About a fifth of the library was added after this comparison: most of its magnets, ordered alloys and semimetals, every crystal of over 24 atoms, and those with Pr, Nd or a noble gas.", "properties": {"work of separation": {"bar": "missed, with an error in a change of 1.18 J/m², against a bar of 0.45 and 1.44 for predicting no change", "least_change_taken_as_resolved": "1.45 J/m²"}, "contact potential": {"bar": "missed, with an error in a change of 0.41 eV, against a bar of 0.30 and 0.82 for predicting no change", "least_change_taken_as_resolved": "0.45 eV"}}}, "warnings": ["Nothing tests how far the two crystals would react in time, or whether this interface could be grown. Other faces, endings or oxygen contents can give very different values."], "caution": "Some of these results are doubtful; see the notes after them.", "substrate": {"formula": "TaB", "space_group": "Cmcm", "lattice_lengths_A": [3.273, 8.664, 3.15], "face": "(010)", "cells_in_the_ending": 1, "outer_planes_before_relaxing": "Ta, B at 0.7 Å, B at 1.8 Å, Ta at 2.5 Å", "on_the_relaxed_bare_face": "each element's outermost atom lies at a depth of 0.0 Å for Ta and 0.7 Å for B", "bare_work_function_eV": 4.42}, "film": {"formula": "YSi2", "space_group": "P6/mmm", "lattice_lengths_A": [4.067, 4.067, 3.975], "face": "(10-10)", "cells_in_the_ending": 1, "outer_planes_before_relaxing": "Si, Y at 1.2 Å, Si at 2.3 Å", "on_the_relaxed_bare_face": "each element's outermost atom lies at a depth of 0.0 Å for Si and 1.1 Å for Y", "note": "The lattice lengths are the unstrained crystal's, and the bare levels the strained film's.", "bare_work_function_eV": 4.64}, "fit": "5 cells of YSi₂(10-10) on 8 of TaB(010), with [2-423] along [101], in 82.5 Å² and 156 atoms; the film is strained by +2.2% and −0.2% in the plane and −1.1% along its normal", "values": {"work_of_separation_J_per_m2": 4.18, "shortest_distance_across_A": 2.15, "contact_potential_eV": 0.21}, "standard_errors": {}, "definitions": {"work_of_separation_J_per_m2": "The energy to part the interface into two relaxed slabs, with the film still strained.", "shortest_distance_across_A": "The shortest distance between an atom of the substrate and one of the film.", "contact_potential_eV": "The film's work function less the substrate's, on the bare faces that join."}, "search": ["the learned potential PET-MAD, with D3's dispersion, relaxed 32 placings of 2 pairs of endings, and has a work of separation of 4.10 J/m² for this one", "TaB ends, before relaxing and in one cell of its face, in Ta, B at 0.7 Å, B at 1.8 Å, Ta at 2.5 Å", "YSi₂ ends, before relaxing and in one cell of its face, in Si, Y at 1.2 Å, Si at 2.3 Å"], "other_endings": ["in the same DFT with TaB ending in B, Ta at 0.7 Å, Ta at 2.5 Å, which ranks 1.25 J/m² behind: contact potential −0.29 eV and work of separation 2.82 J/m², with a bare work function of 4.93 eV for TaB and Si–B nearest across (its joined cell's furthest atom, of Si, moved 1.12 Å)"], "bonding": "shortest distance across 2.15 Å (Si–B, the film's atom first); contacts within 1.17 times their covalent radii and 0.7 Å of both atoms' shortest: Si–B 3.6 per nm² at 2.15–2.24 Å, Si–Ta 26.7 per nm² at 2.52–3.02 Å, Y–Ta 2.4 per nm² at 3.30–3.31 Å", "structure": {"cell_A": [[6.301, 6.546, 0.0], [-6.301, 6.546, 0.0], [0.0, 0.0, 40.32]], "symbols": "Ta B B Ta Ta B B Ta Ta B B Ta Ta B B Ta Ta B B Ta Ta B B Ta Ta B B Ta Ta B B Ta Ta B B Ta Ta B B Ta Ta B B Ta Ta B B Ta Ta B B Ta Ta B B Ta Ta B B Ta Ta B B Ta Ta B B Ta Ta B B Ta Ta B B Ta Ta B B Ta Ta B B Ta Ta B B Ta Ta B B Ta Ta B B Ta Si Y Si Si Y Si Si Y Si Si Y Si Si Y Si Si Y Si Si Y Si Si Y Si Si Y Si Si Y Si Si Y Si Si Y Si Si Y Si Si Y Si Si Y Si Si Y Si Si Y Si Si Y Si Si Y Si Si Y Si", "substrate_atoms": 96, "positions_from_the_learned_potential_A": [[-2.37, 3.27, 7.36], [-0.79, 4.91, 8.12], [-2.36, 4.91, 9.1], [-0.79, 6.54, 9.86], [-2.36, 4.91, 11.66], [-0.79, 6.55, 12.39], [-2.36, 3.27, 13.43], [-0.79, 4.91, 14.16], [-2.36, 3.28, 15.98], [-0.79, 4.91, 16.74], [-2.36, 4.91, 17.7], [-0.84, 6.59, 18.54], [-2.37, 6.55, 7.36], [-0.79, 8.18, 8.12], [-2.36, 8.18, 9.1], [-0.79, 9.82, 9.86], [-2.36, 8.18, 11.66], [-0.79, 9.82, 12.39], [-2.36, 6.55, 13.43], [-0.79, 8.18, 14.16], [-2.35, 6.55, 15.97], [-0.79, 8.19, 16.73], [-2.36, 8.21, 17.69], [-0.77, 9.81, 18.56], [-5.52, 6.55, 7.36], [-3.94, 8.18, 8.12], [0.79, 1.63, 9.1], [2.36, 3.27, 9.86], [0.79, 1.64, 11.66], [2.36, 3.27, 12.39], [-5.51, 6.55, 13.43], [-3.94, 8.18, 14.16], [-5.51, 6.55, 15.97], [-3.93, 8.2, 16.71], [0.8, 1.64, 17.67], [2.4, 3.34, 18.51], [0.79, 3.27, 7.36], [2.36, 4.91, 8.12], [0.79, 4.91, 9.1], [2.36, 6.54, 9.86], [0.79, 4.91, 11.66], [2.36, 6.55, 12.39], [0.79, 3.27, 13.43], [2.36, 4.91, 14.16], [0.79, 3.27, 15.98], [2.36, 4.89, 16.67], [0.76, 4.88, 17.72], [2.35, 6.44, 18.43], [0.79, 6.55, 7.36], [2.36, 8.18, 8.12], [0.79, 8.18, 9.1], [2.36, 9.82, 9.86], [0.79, 8.18, 11.66], [2.36, 9.82, 12.39], [0.79, 6.55, 13.43], [2.36, 8.18, 14.16], [0.78, 6.54, 15.98], [2.36, 8.18, 16.72], [0.79, 8.18, 17.67], [2.36, 9.86, 18.53], [0.79, 9.82, 7.36], [-3.94, 4.91, 8.12], [0.79, 11.45, 9.1], [-3.94, 6.54, 9.86], [0.79, 11.46, 11.66], [-3.94, 6.55, 12.39], [0.79, 9.82, 13.43], [-3.94, 4.91, 14.16], [0.79, 9.82, 15.98], [-3.93, 4.91, 16.7], [0.79, 11.46, 17.68], [-3.91, 6.54, 18.46], [-2.37, 9.82, 7.36], [-0.79, 11.45, 8.12], [3.94, 4.91, 9.1], [5.51, 6.54, 9.86], [3.94, 4.91, 11.66], [5.51, 6.55, 12.39], [-2.36, 9.82, 13.43], [-0.78, 11.45, 14.16], [-2.35, 9.83, 15.97], [-0.78, 11.46, 16.73], [3.97, 4.9, 17.72], [5.49, 6.6, 18.5], [3.94, 6.55, 7.36], [-0.79, 1.63, 8.12], [3.94, 8.18, 9.1], [-0.79, 3.27, 9.86], [3.94, 8.18, 11.66], [-0.79, 3.27, 12.39], [3.94, 6.55, 13.43], [-0.79, 1.64, 14.16], [3.94, 6.55, 15.97], [-0.79, 1.65, 16.71], [3.92, 8.2, 17.69], [-0.79, 3.24, 18.54], [2.33, 5.23, 32.96], [4.85, 6.54, 31.89], [3.58, 9.16, 30.68], [2.96, 7.19, 29.51], [-0.82, 1.96, 28.31], [2.96, 7.19, 27.2], [2.33, 5.23, 26.05], [4.84, 6.52, 24.88], [3.58, 9.14, 23.79], [2.89, 7.23, 22.45], [-0.81, 2.05, 21.83], [3.71, 7.99, 19.88], [1.07, 1.3, 32.96], [-2.71, 9.16, 31.89], [2.32, 5.23, 30.68], [1.7, 3.26, 29.51], [4.22, 4.58, 28.31], [1.7, 3.27, 27.2], [1.07, 1.3, 26.05], [-2.72, 9.18, 24.9], [2.35, 5.2, 23.68], [1.86, 3.27, 22.24], [4.25, 4.82, 21.24], [0.95, 1.68, 19.79], [-0.19, 10.46, 32.96], [-3.97, 5.23, 31.89], [1.06, 1.3, 30.68], [0.44, 12.43, 29.51], [-3.34, 7.19, 28.31], [0.44, 12.43, 27.2], [-0.19, 10.47, 26.05], [-3.99, 5.25, 24.91], [1.13, 1.35, 23.75], [0.41, 12.43, 22.55], [-3.34, 7.14, 21.58], [0.72, 11.66, 19.87], [-1.45, 6.54, 32.96], [1.07, 7.85, 31.89], [-0.2, 10.47, 30.68], [-0.82, 8.5, 29.51], [1.7, 9.81, 28.31], [-0.82, 8.5, 27.2], [-1.45, 6.54, 26.05], [1.07, 7.84, 24.92], [-0.29, 10.39, 23.67], [-0.98, 8.52, 20.9], [1.73, 9.87, 21.74], [0.95, 8.05, 19.79], [3.59, 9.15, 32.96], [-0.19, 3.92, 31.89], [-1.46, 6.54, 30.68], [-2.08, 4.57, 29.51], [0.44, 5.88, 28.31], [-2.08, 4.58, 27.2], [3.59, 9.16, 26.05], [-0.16, 3.95, 24.91], [-1.38, 6.7, 23.69], [-2.08, 4.64, 22.64], [0.4, 5.73, 21.46], [-2.26, 4.88, 19.97]], "relaxed_positions_A": [[-2.37, 3.27, 7.36], [-0.79, 4.91, 8.12], [-2.36, 4.91, 9.1], [-0.79, 6.54, 9.86], [-2.36, 4.91, 11.66], [-0.79, 6.55, 12.39], [-2.36, 3.27, 13.43], [-0.79, 4.9, 14.17], [-2.36, 3.27, 15.99], [-0.79, 4.9, 16.76], [-2.35, 4.91, 17.71], [-0.84, 6.58, 18.58], [-2.37, 6.55, 7.36], [-0.79, 8.18, 8.12], [-2.36, 8.18, 9.1], [-0.79, 9.82, 9.86], [-2.36, 8.18, 11.66], [-0.79, 9.82, 12.39], [-2.36, 6.55, 13.43], [-0.79, 8.18, 14.17], [-2.36, 6.54, 15.99], [-0.8, 8.19, 16.77], [-2.37, 8.19, 17.73], [-0.76, 9.83, 18.58], [-5.52, 6.55, 7.36], [-3.94, 8.18, 8.12], [0.79, 1.63, 9.1], [2.36, 3.27, 9.86], [0.79, 1.64, 11.66], [2.36, 3.27, 12.39], [-5.51, 6.55, 13.43], [-3.94, 8.18, 14.17], [-5.51, 6.55, 15.99], [-3.93, 8.19, 16.76], [0.79, 1.63, 17.72], [2.4, 3.32, 18.54], [0.79, 3.27, 7.36], [2.36, 4.91, 8.12], [0.79, 4.91, 9.1], [2.36, 6.54, 9.86], [0.79, 4.91, 11.66], [2.36, 6.55, 12.39], [0.79, 3.27, 13.43], [2.36, 4.91, 14.17], [0.78, 3.27, 16.0], [2.37, 4.89, 16.71], [0.75, 4.88, 17.75], [2.34, 6.43, 18.47], [0.79, 6.55, 7.36], [2.36, 8.18, 8.12], [0.79, 8.18, 9.1], [2.36, 9.82, 9.86], [0.79, 8.18, 11.66], [2.36, 9.82, 12.39], [0.79, 6.55, 13.43], [2.36, 8.18, 14.18], [0.78, 6.53, 15.99], [2.36, 8.17, 16.76], [0.79, 8.17, 17.71], [2.37, 9.85, 18.56], [0.79, 9.82, 7.36], [-3.94, 4.91, 8.12], [0.79, 11.45, 9.1], [-3.94, 6.54, 9.86], [0.79, 11.46, 11.66], [-3.94, 6.55, 12.39], [0.79, 9.82, 13.43], [-3.94, 4.91, 14.17], [0.79, 9.82, 15.99], [-3.93, 4.9, 16.73], [0.78, 11.47, 17.72], [-3.92, 6.53, 18.52], [-2.37, 9.82, 7.36], [-0.79, 11.45, 8.12], [3.94, 4.91, 9.1], [5.51, 6.54, 9.86], [3.94, 4.91, 11.66], [5.51, 6.55, 12.39], [-2.36, 9.82, 13.43], [-0.78, 11.46, 14.17], [-2.35, 9.82, 15.99], [-0.79, 11.46, 16.75], [3.97, 4.9, 17.72], [5.48, 6.59, 18.54], [3.94, 6.55, 7.36], [-0.79, 1.63, 8.12], [3.94, 8.18, 9.1], [-0.79, 3.27, 9.86], [3.94, 8.18, 11.66], [-0.79, 3.27, 12.39], [3.94, 6.55, 13.43], [-0.79, 1.64, 14.17], [3.94, 6.54, 15.98], [-0.79, 1.64, 16.74], [3.92, 8.19, 17.73], [-0.8, 3.25, 18.58], [2.34, 5.27, 33.03], [4.86, 6.58, 31.96], [3.59, 9.2, 30.75], [2.97, 7.23, 29.58], [-0.81, 2.0, 28.38], [2.97, 7.24, 27.27], [2.34, 5.27, 26.12], [4.84, 6.58, 24.99], [3.58, 9.24, 23.87], [2.91, 7.26, 22.58], [-0.81, 2.05, 21.9], [3.66, 7.95, 19.99], [1.08, 1.34, 33.03], [-2.7, 9.2, 31.96], [2.33, 5.27, 30.75], [1.71, 3.3, 29.58], [4.23, 4.62, 28.38], [1.7, 3.31, 27.27], [1.08, 1.35, 26.12], [-2.73, 9.2, 25.0], [2.37, 5.26, 23.78], [1.82, 3.29, 22.5], [4.23, 4.79, 21.34], [0.94, 1.69, 19.86], [-0.18, 10.51, 33.03], [-3.96, 5.27, 31.96], [1.07, 1.35, 30.75], [0.45, 12.47, 29.58], [-3.33, 7.24, 28.38], [0.44, 12.47, 27.27], [-0.18, 10.51, 26.12], [-3.97, 5.29, 24.99], [1.1, 1.33, 23.85], [0.41, 12.45, 22.58], [-3.35, 7.19, 21.71], [0.67, 11.66, 19.95], [-1.44, 6.58, 33.03], [1.08, 7.89, 31.96], [-0.19, 10.51, 30.75], [-0.81, 8.54, 29.58], [1.71, 9.86, 28.38], [-0.82, 8.55, 27.27], [-1.44, 6.58, 26.12], [1.1, 7.88, 25.02], [-0.31, 10.43, 23.75], [-1.03, 8.53, 20.87], [1.71, 9.89, 21.81], [0.95, 8.04, 19.84], [3.6, 9.2, 33.03], [-0.18, 3.96, 31.96], [-1.45, 6.58, 30.75], [-2.07, 4.61, 29.58], [0.45, 5.93, 28.38], [-2.08, 4.62, 27.27], [3.6, 9.2, 26.12], [-0.16, 3.99, 25.0], [-1.34, 6.72, 23.77], [-2.06, 4.69, 22.64], [0.47, 5.76, 21.56], [-2.26, 4.9, 20.04]], "largest_force_eV_per_A": 0.027}, "notes_on_the_results": {"warnings": ["The joined cell has rearranged, moving an atom of Si in YSi₂ by 1.9 Å, and another search could end elsewhere.", "The crystals have begun to react or mix, and the values include that. These atoms have lost at least half of their shortest bonds to their own crystal, and are bonded to the other: 1 Si of YSi₂ (from Si to B) and 1 Si of YSi₂ (from Si to Ta)."]}, "run_times": ["structure search with the learned potential PET-MAD and D3 (156 atoms): 276 s on 16 vCPUs (AMD EPYC).", "r²SCAN+rVV10 relaxation of a slab in our DFT code, 5 runs (60 to 156 atoms): 82 to 253 s each on 16 vCPUs (Intel Xeon).", "r²SCAN+rVV10 single point of a slab in our DFT code, 5 runs (60 to 156 atoms): 85 to 690 s each on 16 vCPUs (Intel Xeon)."]}